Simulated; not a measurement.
{"formula": "ZnGaCr4Se8", "space_group": "F-43m", "property": "band gap", "method": {"name": "HSE06, without phonons or spin–orbit coupling", "program": "dft", "known_error": "In our tests HSE06 left no gap in two magnets that are measured to have one of about 1 eV or more."}, "notes": ["The calculation keeps the crystal's symmetry, so it could miss a gap that needs orbitals or charges to order, or atoms to pair.", "The remaining notes are on the crystal's structure and ground state.", "Without a U, r²SCAN can turn an insulating sulfide or selenide with moments into a metal, as r²SCAN did GaV₄S₈ in our tests, though most such metals had no gap in HSE06 either.", "r²SCAN can give a metal moments that are too large, or that the real one lacks, and can choose the wrong order."], "values": {"band_gap_eV": 0.0}, "structure": {"cell": {"a": 10.603}, "sites": [["Zn", "4a", 0, 0, 0], ["Ga", "4c", 0.25, 0.25, 0.25], ["Cr", "16e", 0.6268, 0.6268, 0.6268], ["Se", "16e", 0.3846, 0.3846, 0.3846], ["Se", "16e", 0.8659, 0.8659, 0.8659]], "relaxed_in": "r²SCAN", "starting_structure": "a guess, made by putting other elements into another crystal's structure, and relaxing or resizing it with learned potentials"}, "ground_state": {"method": "r²SCAN", "program": "dft", "energy_above_hull_meV_per_atom": 18, "band_gap_eV": 0.0, "magnetic_order": "ferromagnetic"}, "notes_on_the_results": {"notes": ["Neither spin has a gap at the Fermi level in HSE06."]}, "run_times": {"this_property": ["HSE06 single point with band energies (14 atoms, 4×4×4 k-mesh, bands at 5 k-points, spin-polarised): 2.3 min on 16 vCPUs (AMD EPYC).", "HSE06 single point with band energies (14 atoms, 4×4×4 k-mesh, bands at 5 k-points, spin-polarised): 99 s on 32 vCPUs (AMD EPYC).", "PBEsol+U single point, 6 runs (14 atoms, 2×2×2 k-mesh, spin-polarised): 7 to 21 s each on 4 vCPUs (AMD EPYC), summing to 98 s.", "PBEsol+U search for the lowest filling of the orbitals (14 atoms, 2×2×2 k-mesh, spin-polarised, light settings): 2.7 min on 4 vCPUs (AMD EPYC).", "Together these used 1.8 vCPU-hours."]}}